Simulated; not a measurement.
{"formula": "LuVO4", "space_group": "I4_1/amd", "property": "point defect", "of": {"defect": "Zr on Lu's site"}, "method": {"name": "HSE06 supercell at one k-point, with the atoms held where r²SCAN left them after a search in PBEsol, and corrected for its size", "program": "VASP 6.6.1, with our DFT code for the band gap and the permittivities, and pydefect 0.10.1 for the correction", "known_error": "Twenty donors' levels were 0.13 eV from measured ones on average, but the eight deeper than 0.1 eV were 0.3 off and the worst 1.2."}, "notes": ["Charges from +1 to −1 were calculated, in a supercell of 72 atoms whose images lie 9.9 Å apart. There, at one mean-value k-point, away from Γ, VASP relaxed eight defect structures with PBEsol, and then, with r²SCAN, the best at each charge that the defect held. A relaxation stops, often at its first step in the second functional, once it is predicted to gain under 4 meV more in the first or 8 meV in the second, and that gain is counted. One that runs out of steps may have up to 50 meV left. The size correction (after Kumagai and Oba) uses a static permittivity of 9.4 to 16.0 by axis.", "Only the nearest neighbours are listed, so longer bonds may be left out.", "In such a compound of V, HSE06's gap may be too wide as well as too narrow, and the levels' depths err with it.", "The remaining notes are on the crystal's structure and ground state.", "In our tests on thirteen oxides of pentavalent V, the gap in r²SCAN was from 13% narrower than the measured one to 30% wider, and more often wider."], "caution": "Some of these results are doubtful; see the notes after them.", "structure": {"origin_choice": 2, "cell": {"a": 7.016, "c": 6.215}, "sites": [["Lu", "4a", 0, 0.75, 0.125], ["V", "4b", 0, 0.25, 0.375], ["O", "16h", 0, 0.0631, 0.1996]], "relaxed_in": "r²SCAN", "starting_structure": "a measured one from the Crystallography Open Database"}, "values": {"host_band_gap_eV": 4.48, "stable_charges": [1, 0], "further_charges_may_be_stable": true, "transition_levels": [{"charges": "+1/0", "above_valence_band_eV": 3.68, "below_conduction_band_eV": 0.8}]}, "ground_state": {"method": "r²SCAN", "program": "our DFT code", "energy_above_hull_meV_per_atom": 0, "magnetic_order": "none"}, "notes_on_the_results": {"notes": ["VASP then ran HSE06 on two of the defect's structures and on the perfect cell, with the atoms held. Those are the states that were stable in r²SCAN or might become so, and the hybrid hasn't tested any other charge. The valence-band top is the perfect cell's highest level, moved by r²SCAN's step from its k-point to the true top, and the gap of 4.5 eV is HSE06's by our DFT code.", "As the Fermi level rises through the gap, the defect's charge goes from +1 to 0. (+1/0) lies 3.68 eV above the valence-band top and 0.80 eV below the conduction-band bottom. No negative state was found to be stable in the gap (but no starting structure put a second electron into the first one's distortion).", "Counting from the valence-band top, the study from r²SCAN's energies, in the same gap, has (+1/0) at 3.66 eV. That study's energy at a charge of 0 isn't plain r²SCAN's, whose self-interaction tends to spread a carrier. The trapped electron's energy is taken from its orbital, as calculated in the same structure without that carrier.", "At a charge of +1, it has 8 O at 2.15 to 2.32 Å, where Lu had 8 O at 2.24 to 2.41 Å. At a charge of 0, with one unpaired electron and 93% of the atoms' spin on one V, it has 8 O at 2.15 to 2.39 Å, where Lu had 8 O at 2.24 to 2.41 Å.", "At a charge of 0, HSE06 leaves a force of 1.0 eV/Å, net of any in the perfect cell, on an atom, so that state might gain up to some tenths of an eV by relaxing. With self-interaction taken out, the study in r²SCAN traps an electron 0.81 eV from the conduction-band bottom, at a charge of 0. Methods can differ by half an eV or more on such a carrier, even on one structure.", "Where Zr has a partly filled d or f shell, its levels are less sure, since its structures and spins are r²SCAN's, and a hybrid too can misplace such a shell. At a charge of −1 the extra electrons spread widely from each of the search's usual starting structures that settled in PBEsol, whose conduction band lies too low. So four distorted starting structures were relaxed again at a k-point where that band lies 0.26 eV higher. None gave a settled structure with those electrons localised in the gap. A DX centre isn't ruled out."]}, "run_times": {"this_property": ["Our DFT code, r²SCAN single point (12 atoms, 4×4×4 k-mesh): 7 s on 4 vCPUs (AMD EPYC).", "Our DFT code, HSE06 single point (12 atoms, 32 k-points): 12 s on 16 vCPUs (AMD EPYC).", "Our DFT code, r²SCAN single point with band energies (12 atoms, 5×5×5 k-mesh, bands at 4 k-points): 6 s on 4 vCPUs (AMD EPYC).", "Our DFT code, r²SCAN DFPT Γ-point phonons, permittivity and Born charges with their ground state (12 atoms, 4×4×4 k-mesh, further k-points of its own for the field's response): 11 s on 16 vCPUs (AMD EPYC).", "pydefect, finite-size charge corrections, 13 runs: 2 to 3 s each on 4 vCPUs, summing to 29 s.", "Its runs, timed or not, include those on the perfect crystal, and the semilocal search for the defect's structures."]}}